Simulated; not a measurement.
{"formula": "MgNiSn4", "space_group": "I4/mcm", "property": "Mössbauer parameters", "of": {"nucleus": "119Sn"}, "method": {"name": "r²SCAN", "program": "dft", "known_error": "In our tests its isomer shifts missed 27 measured ones by 0.12 mm/s on average, and its splittings were typically a quarter off, and too large for tin(II)."}, "notes": ["The parameters are for atoms at rest. Velocities are for the γ ray of 23.87 keV. The splitting has the sign of eQVzz, for the excited level's tabulated quadrupole moment Q of −132 mb (Stone, IAEA, INDC(NDS)-0833, 2021).", "The isomer shift is against CaSnO₃ or SnO₂, from the density at the nucleus by a straight line that is fitted to the measured shifts of 27 sites. How well it ranks similar crystals hasn't been tested.", "Spin–orbit coupling is left out, which can move the gradients at and beside Sn. In our tests it moved some heavy elements' by next to nothing, and Bi's in Bi₂Se₃ by over half.", "The remaining notes are on the crystal's structure and ground state.", "r²SCAN puts grey tin, the reference for Sn, about 0.1 eV per atom too far below white tin, the metal (against the real difference in Mehl et al., arXiv:2010.07168). So a metal's formation energy can be about 0.1 eV too high for each Sn atom, as our fit to measured intermetallics also finds, with a wide scatter. That changes its energy above the hull only where elemental Sn is a competing phase."], "values": {"sites": {"Sn": {"isomer_shift_mm_per_s": 2.47, "quadrupole_splitting_mm_per_s": 0.38, "Vzz_1e21_V_per_m2": -4.35, "asymmetry": 0.59, "Vzz_axis": "at right angles to c"}}}, "structure": {"cell": {"a": 6.547, "c": 12.565}, "sites": [["Mg", "4c", 0, 0, 0], ["Ni", "4a", 0, 0, 0.25], ["Sn", "16l", 0.1627, 0.6627, 0.1456]], "relaxed_in": "r²SCAN", "starting_structure": "a calculated one from the Alexandria database"}, "ground_state": {"method": "r²SCAN", "program": "dft", "energy_above_hull_meV_per_atom": 142, "magnetic_order": "none"}, "notes_on_the_results": {"notes": ["At Sn, a coarser mesh of k-points changes the quadrupole splitting by 0.02 mm/s.", "By Löwdin's projections, Sn's valence shell holds 1.65 s and 2.73 p electrons, of which the p orbital along the axis of Vzz holds 0.99 electrons, and the two across it 0.87 each on average. These counts move charge from anions to cations, so they compare only between sites with like neighbours, and to about 0.03 electron. In our tests an imbalance of under 0.2 electron followed the gradient poorly. In a few test crystals an s electron was worth about +3.6 mm/s of shift, and a p electron −0.4."]}, "run_times": {"this_property": ["r²SCAN single point with electric field gradients (12 atoms, 800 k-points): 13 s on 16 vCPUs (AMD EPYC).", "r²SCAN single point with electric field gradients (12 atoms, 392 k-points): 22 s on 4 vCPUs (AMD EPYC).", "r²SCAN single point (12 atoms, 392 k-points): 42 s on 4 vCPUs (AMD EPYC).", "Together these used 7.7 vCPU-minutes."]}}